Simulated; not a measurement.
{"formula": "FeCoRhGa", "space_group": "F-43m", "property": "Bader charges", "method": {"name": "r²SCAN, with Bader's analysis of the density", "program": "our DFT code", "known_error": "In our tests on over 100 crystals, our DFT code's and VASP's mean charges of an element differed by 0.01 e in the median, and by about 0.3 e at most, in perchlorates, where our DFT code's match a calculation with all the electrons."}, "notes": ["A Bader charge is not an oxidation state: in a salt it's usually smaller, and in an alloy it also counts how the atoms share the space.", "Our own script averages the atoms' charges, and gives any maximum of the density on a bond between two like atoms of a non-metal or metalloid to those atoms.", "Electrons between the atoms, as in an electride, count as an atom's unless the density has a maximum there.", "The remaining notes are on the crystal's structure and ground state.", "r²SCAN puts the magnetic metals Cr, Fe and Co too low in energy beside many of their compounds, so one that has been made can seem unstable, most of all where that element is among its competing phases.", "r²SCAN can give a metal moments that are too large, or that the real one lacks, and can choose the wrong order."], "values": {"mean_charges_e": {"Fe": 0.56, "Co": -0.06, "Rh": -0.9, "Ga": 0.39}, "mean_basin_volumes_Å3": {"Fe": 10.4, "Co": 11.8, "Rh": 16.7, "Ga": 11.5}}, "structure": {"cell": {"a": 5.863}, "sites": [["Fe", "4a", 0, 0, 0], ["Co", "4c", 0.25, 0.25, 0.25], ["Rh", "4d", 0.75, 0.75, 0.75], ["Ga", "4b", 0.5, 0.5, 0.5]], "relaxed_in": "r²SCAN", "starting_structure": "a calculated one from the Open Quantum Materials Database"}, "ground_state": {"method": "r²SCAN", "program": "our DFT code", "energy_above_hull_meV_per_atom": 68, "magnetic_order": "ferromagnetic"}, "run_times": {"this_property": ["Our DFT code, r²SCAN single point with Bader charges (4 atoms, 16×16×16 k-mesh, spin-polarised): 97 s on 4 vCPUs (Intel Xeon)."]}}